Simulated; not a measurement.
{"formula": "CeN", "space_group": "Fm-3m", "property": "lattice thermal conductivity", "of": {"temperature_K": 300}, "method": {"name": "the phonons' Boltzmann equation with three-phonon, four-phonon and isotope scattering but none by electrons or spins, and wave-like tunnelling between branches, on forces from r²SCAN", "program": "The DFT code, phono3py 4.13 and FourPhonon 1.3, with our own scripts for the force constants", "known_error": "In our test on six metals, against the lattice's part in published calculations that have the electrons' scattering, three came within 15% and three were about 2 to 4 times too high, and four carbides and nitrides that we checked for their high values were 4 to 9 times too high."}, "notes": ["The conductivity is a mean over directions, for the perfect lattice as it is at 0 K, whether or not that survives to this temperature.", "The force constants were fitted to the forces in 72 randomly displaced supercells, without the long-range forces of Born charges, which need a gap.", "The forces are those of the ferromagnetic state that was calculated, at 0 K. Heat that the spins carry is left out, and so is their scattering of phonons. That scattering would lower the lattice's part, above all where the spins are disordered.", "In r²SCAN the crystal has no gap, or one of under 0.1 eV. Heat that electrons carry, which is most of a good metal's, is left out, and so is their scattering of phonons. In our test, InAs, InSb and black phosphorus, whose calculated gaps are under 0.1 eV, came within 13% of their measured conductivities. Cu, TiC and θ-TaN came within 15% of the lattice's part in published calculations that have that scattering, but W was 4 times as high. Al was about 2 to 3.5 times as high as published even without it. TiN, HfN, TaC and NbC, which were checked for their high values, were 4 to 9 times as high as published lattice parts.", "The strongest bonds set the cubic forces' share, which says little of a loosely held atom.", "The carriers' medians are weighted by the heat that each mode carries, and that of the free path needn't be the product of the other two. These medians follow whichever modes still carry the heat, so more scattering can raise them.", "Branches are counted from the lowest at each wavevector.", "The phonons' mesh has 9,261 wavevectors, and a listed mode's share of the heat is that of all its equivalent wavevectors together. The modes nearest Γ also stand for the longer waves that the mesh misses, so their shares, and those of the lowest frequencies, depend on the mesh.", "Tunnelling between branches is in the conductivity, and is left out of the shares of the heat and of the medians.", "The grains' walls are taken to scatter every phonon.", "The heat capacity and the diffusivity too are the vibrations' alone.", "The supercells' electrons are smeared by 0.2 eV, which weakens any anomaly that comes from the Fermi surface.", "Wavevectors q are in the reciprocal axes of the conventional cell.", "The remaining notes are on the crystal's structure and ground state.", "r²SCAN leaves the 4f electron of trivalent Ce at the Fermi level, which can make an insulator a metal. A partly filled 4f shell has several states in r²SCAN, and a calculation can end in one that is up to 0.1 eV per atom above the lowest.", "r²SCAN can give a metal moments that are too large, or that the real one lacks, and can choose the wrong order."], "caution": "Some of these results are doubtful; see the notes after them.", "structure": {"cell": {"a": 5.08}, "sites": [["Ce", "4a", 0, 0, 0], ["N", "4b", 0.5, 0.5, 0.5]], "relaxed_in": "r²SCAN", "starting_structure": "a measured one from the Crystallography Open Database"}, "values": {"conductivity_W_per_m_K": 18, "isotopically_pure_conductivity_W_per_m_K": 18, "conductivity_in_100_nm_grains_W_per_m_K": 11, "frequency_below_which_heat_is_carried_in_100_nm_grains_cm-1": {"50%": 105, "90%": 274}, "percent_of_heat_by_the_lowest_three_branches_in_100_nm_grains": 84, "lattice_thermal_diffusivity_mm2_per_s": 7.8, "isochoric_heat_capacity_MJ_per_m3_K": 2.3, "heat_carriers": {"median_free_path_nm": 47, "median_speed_km_per_s": 2.7, "median_lifetime_ps": 16, "percent_of_heat_capacity_that_carries_half_the_heat": 2.6}, "frequency_below_which_heat_is_carried_cm-1": {"50%": 83, "90%": 191}, "percent_of_heat_by_frequency_cm-1": {"0 to 50": 27, "50 to 100": 35, "100 to 150": 24, "150 to 200": 4, "200 to 250": 0, "250 to 300": 7, "over 300": 2}, "percent_of_heat_by_branch": {"1": 24, "2": 41, "3": 25, "4": 3, "5": 4, "6": 3}, "modes_that_carry_the_most_heat": [{"branch": 3, "at": "q = (1/21, 1/21, 1/21)", "equivalent_wavevectors": 8, "frequency_cm-1": 29, "speed_km_per_s": 5.3, "lifetime_ps": 190, "percent_of_heat": 6.0}, {"branch": 1, "at": "q = (2/21, 0, 0)", "equivalent_wavevectors": 6, "frequency_cm-1": 20, "speed_km_per_s": 3.1, "lifetime_ps": 320, "percent_of_heat": 2.4}, {"branch": 2, "at": "q = (2/21, 0, 0)", "equivalent_wavevectors": 6, "frequency_cm-1": 20, "speed_km_per_s": 3.1, "lifetime_ps": 320, "percent_of_heat": 2.4}, {"branch": 3, "at": "q = (2/21, 2/21, 0)", "equivalent_wavevectors": 12, "frequency_cm-1": 47, "speed_km_per_s": 5.1, "lifetime_ps": 62, "percent_of_heat": 2.1}, {"branch": 3, "at": "q = (1/7, 1/21, 1/21)", "equivalent_wavevectors": 24, "frequency_cm-1": 55, "speed_km_per_s": 4.9, "lifetime_ps": 34, "percent_of_heat": 1.9}, {"branch": 1, "at": "q = (2/21, 2/21, 0)", "equivalent_wavevectors": 12, "frequency_cm-1": 28, "speed_km_per_s": 3.1, "lifetime_ps": 140, "percent_of_heat": 1.8}, {"branch": 2, "at": "q = (1/21, 1/21, 1/21)", "equivalent_wavevectors": 8, "frequency_cm-1": 17, "speed_km_per_s": 3.2, "lifetime_ps": 150, "percent_of_heat": 1.7}, {"branch": 1, "at": "q = (1/21, 1/21, 1/21)", "equivalent_wavevectors": 8, "frequency_cm-1": 17, "speed_km_per_s": 3.2, "lifetime_ps": 150, "percent_of_heat": 1.7}], "heat_capacity_weighted_anharmonic_linewidth_percent_of_frequency": 1.4, "cubic_forces_at_classical_thermal_displacements_percent_of_harmonic": 13, "four_phonon_percent_of_heat_carrying_phonons_scattering": 6, "tunnelling_percent_of_conductivity": 1}, "ground_state": {"method": "r²SCAN", "program": "dft", "energy_above_hull_meV_per_atom": 0, "magnetic_order": "ferromagnetic", "kind_of_order_is_decided_in_this_method": false}, "notes_on_the_results": {"notes": ["Its phonons live so long that scattering by electrons, which is left out, may well dominate. So the conductivity may be several times too high, and fall too fast with temperature.", "The conductivity would be 9% higher without four-phonon scattering, and 3% lower in the relaxation-time approximation.", "Our own correction for the longest sound waves, which phono3py's mesh samples poorly, gives 7% of the conductivity.", "By the fitted force constants, the lowest optical mode at Γ is 276 cm⁻¹, with 91% of its kinetic energy on N; and the lowest mode of the waves that double the cell, at L, is 105 cm⁻¹, moving the atoms mostly across the wavevector, with 100% of its kinetic energy on Ce. A mode can be low because its atoms are heavy, so these shares needn't show which atom is held most loosely.", "A separate calculation of its harmonic spectrum, by frozen waves, found no imaginary mode at its own wavevectors.", "The remaining notes are on the crystal's structure and ground state.", "The magnetic order is undecided, since the lowest states are too close to rank with confidence."]}, "run_times": {"this_property": ["Drawing of randomly displaced supercells: 1 s on 4 vCPUs (AMD EPYC).", "r²SCAN single point, 76 runs (spin-polarised): from 18 s (16 atoms, 4×4×4 k-mesh) to 99 s (30 atoms, 96 k-points) on 16 vCPUs (AMD EPYC), summing to 46 min.", "phono3py and FourPhonon, phonon Boltzmann transport with three-phonon scattering and randomly sampled four-phonon processes, after a fit of force constants to given forces (2 atoms, 9,261 three-phonon q-points): 77 s on 16 vCPUs (AMD EPYC).", "Together these used 13 vCPU-hours."]}}